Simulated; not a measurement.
{"formula": "Sr2Al7Ge", "space_group": "P4mm", "property": "relaxed structure and formation energy", "method": {"name": "r²SCAN", "program": "dft", "known_error": "On alloys and other crystals with few anions or none in our tests, it missed measured formation enthalpies by 0.05 eV per atom and volumes by 1.5% on average. Its competing phases and elements may have used any of our builds. Put on one zero, their energies agreed within 0.13 meV per atom in nine of ten, but about one magnetic run in fifty ended in another state."}, "notes": ["A learned potential took the relaxation's first steps, and DFT finished it. No distortion of lower symmetry was looked for, except any that an order of spins or orbitals brings, so the crystal may be unstable against one.", "The hull is built from a list of measured and predicted phases of these elements, in the same method. Most of those were relaxed by a learned potential and then loosely by DFT, which in a few left the potential's cell as it was.", "The states at the Fermi level are averaged over about 0.1 eV.", "A label such as Sr1 counts that element's sites, in the structure's order.", "The formation energy is relative to fcc Sr (ferromagnetic in r²SCAN, unlike the real metal; the moments lower that metal by about 8 meV per Sr atom), fcc Al and diamond Ge.", "Our list of phases has no other structure of this formula, so none was compared.", "The relaxed crystal is itself among the listed phases, one from the Materials Project."], "values": {"formation_energy_eV_per_atom": -0.284, "energy_above_hull_meV_per_atom": 34, "cohesive_energy_eV_per_atom": 3.55, "band_gap_eV": 0.0, "states_at_fermi_level_per_eV_per_atom": 0.31, "unenhanced_sommerfeld_coefficient_mJ_per_K2_per_mol_of_atoms": 0.74, "density_g_per_cm3": 3.3, "volume_Å3_per_atom": 22.0, "magnetic_order": "none", "dimensions_of_bonding": 3, "is_polar": true, "nearest_neighbours_Å": {"Al–Ge": 2.56, "Al–Al": 2.64, "Sr–Al": 3.41}, "neighbours": {"Sr1": "12 Al (4 at 3.42 and 8 at 3.52 Å) and 4 Ge at 3.42 Å", "Sr2": "16 Al at 3.41 to 3.58 Å", "Al1 and Al2": "5 Al at 2.64 to 2.68 Å and 4 Sr at 3.41 to 3.45 Å", "Al3": "1 Ge at 2.56 Å, 4 Al at 2.67 Å and 4 Sr at 3.42 Å", "Al4": "8 Al (2 at 2.67, 2 at 2.68 and 4 at 3.17 Å) and 4 Sr (2 at 3.52 and 2 at 3.53 Å) [distorted cuboctahedron]", "Al5": "6 Al (2 at 2.65 and 4 at 3.17 Å), 2 Ge at 2.66 Å and 4 Sr (2 at 3.52 and 2 at 3.58 Å) [distorted cuboctahedron]", "Ge": "5 Al (1 at 2.56 and 4 at 2.66 Å) and 4 Sr at 3.42 Å"}, "lowest_mixture_of_other_formulas": [{"formula": "SrAl4", "space_group": "I4/mmm", "share_of_atoms": 0.75, "formation_energy_eV_per_atom": -0.26, "structure_is_from": "the Materials Project"}, {"formula": "SrAl2Ge2", "space_group": "P-3m1", "share_of_atoms": 0.25, "formation_energy_eV_per_atom": -0.489, "structure_is_from": "the Materials Project"}], "energy_above_that_mixture_meV_per_atom": 34}, "structure": {"cell": {"a": 4.482, "c": 10.954}, "sites": [["Sr", "1a", 0, 0, 0], ["Sr", "1b", 0.5, 0.5, 0.4976], ["Al", "1a", 0, 0, 0.3822], ["Al", "1a", 0, 0, 0.6229], ["Al", "1b", 0.5, 0.5, 0.1162], ["Al", "2c", 0.5, 0, 0.2483], ["Al", "2c", 0.5, 0, 0.752], ["Ge", "1b", 0.5, 0.5, 0.8829]], "relaxed_in": "r²SCAN", "before_relaxation": {"source": "a calculated one from the Materials Project", "space_group": "P4mm", "cell": {"a": 4.473, "c": 11.088}, "sites": [["Sr", "1a", 0, 0, 0], ["Sr", "1b", 0.5, 0.5, 0.4982], ["Al", "1a", 0, 0, 0.3814], ["Al", "1a", 0, 0, 0.6187], ["Al", "1b", 0.5, 0.5, 0.1168], ["Al", "2c", 0.5, 0, 0.249], ["Al", "2c", 0.5, 0, 0.7486], ["Ge", "1b", 0.5, 0.5, 0.8818]]}}, "notes_on_the_results": {"notes": ["No moments survive from a start with parallel spins."]}, "run_times": {"relaxation_and_ground_state": ["The learned potential PET-MAD, first guess at the structure, which DFT may not use (10 atoms): 14 s on 4 vCPUs (Intel Xeon).", "r²SCAN single point, 4 runs (10 atoms): from 9 s (144 k-points, light settings) to 16 s (75 k-points, spin-polarised) on 4 vCPUs (AMD EPYC), summing to 54 s.", "r²SCAN relaxation (10 atoms, 196 k-points, 5 steps): 9 s on 16 vCPUs (AMD EPYC).", "r²SCAN single point with band energies (10 atoms, 196 k-points, bands at 121 k-points): 13 s on 16 vCPUs (AMD EPYC).", "Together these used 10 vCPU-minutes."]}}